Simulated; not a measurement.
{"formula": "Nd2Mo2O7", "space_group": "I4_1/a", "property": "effective masses", "method": {"name": "r²SCAN+U without spin–orbit coupling or phonons, as the bare bands' conductivity masses, averaged over each edge's carriers at 300 K", "program": "Our DFT code and BoltzTraP2 26.3.1", "known_error": "We have no test on magnets, whose masses depend strongly on the functional and the U."}, "notes": ["A carrier's mass is the harmonic mean over directions.", "The distance to the next band is the least at one k-point, among the states within 0.1 eV of the edge.", "A density-of-states mass is that of one band with both spins which would hold as many carriers.", "Real 4f levels, which are left out, can lie within the gap, and then take the place of a band edge.", "The moments are held in their order, which a real crystal may have lost at 300 K. Another order, even of nearly the same energy, can halve or double a heavy mass.", "These masses can depend strongly on the U, and with the same U two codes differed by a quarter in one of our tests. Real carriers in such a crystal may hop as small polarons, which are left out.", "Coordinates of k are in the reciprocal axes of the conventional cell.", "The remaining notes are on the crystal's structure and ground state.", "Nd is calculated as trivalent, with its 4f electrons held in the core, so their moment and levels are left out. Its PAW file is pslibrary's, regenerated with an added f projector that was set by agreement with VASP.", "The gap in r²SCAN+U may be too narrow, but a U on Mo or W can also open a gap in a crystal that is really a metal.", "r²SCAN+U can choose the wrong magnetic order, or give one to a crystal that really has none.", "With a U, an order of the d orbitals can distort a crystal far more than it really does."], "values": {"electron_mass_mₑ": 1.7, "electron_masses_by_direction_mₑ": {"in the ab plane": 1.5, "along c": 2.4}, "electron_density_of_states_mass_mₑ": 1.1, "effective_density_of_conduction_states_at_300_K_per_cm3": 2.8e+19, "conduction_bottom_at": "Γ", "distance_to_the_next_conduction_band_of_its_spin_eV": 0.44, "distance_to_the_conduction_bottom_of_the_other_spin_eV": 1.33, "hole_mass_mₑ": 1.8, "hole_masses_by_direction_mₑ": {"in the ab plane": 1.4, "along c": 4.1}, "hole_density_of_states_mass_mₑ": 3.7, "effective_density_of_valence_states_at_300_K_per_cm3": 1.8e+20, "valence_top_at": "near k = (0.65, 0.24, 0)", "distance_to_the_next_valence_band_of_its_spin_eV": 0.03, "distance_to_the_valence_top_of_the_other_spin_eV": 2.08}, "structure": {"origin_choice": 2, "cell": {"a": 7.445, "c": 10.508}, "sites": [["Nd", "8c", 0, 0, 0], ["Mo", "8d", 0, 0, 0.5], ["O", "4a", 0, 0.25, 0.125], ["O", "8e", 0, 0.25, 0.4189], ["O", "16f", 0.2063, 0.0412, 0.6318]], "relaxed_in": "r²SCAN+U (U = 2.7 eV on Mo)", "starting_structure": "a calculated one from the Materials Project"}, "ground_state": {"method": "r²SCAN+U", "program": "our DFT code", "energy_above_hull_meV_per_atom": 0, "magnetic_order_without_4f_moments": "ferromagnetic"}, "notes_on_the_results": {"notes": ["The remaining notes are on the crystal's structure and ground state.", "The crystal's relaxation began in space group Fd-3m with 22 atoms in the primitive cell, and didn't keep that symmetry.", "The gap depends on the magnetic order: on the k-points of the final runs in r²SCAN+U, an order with opposed spins at +15.4 meV per Mo has a gap about 0.3 eV wider than the given order's."]}, "run_times": {"this_property": ["Our DFT code, r²SCAN+U single point with band energies, 7 runs (22 atoms, 128 k-points, spin-polarised): from 12 s (bands at 1 k-point) to 65 s (bands at 320 k-points) on 16 vCPUs (AMD EPYC), summing to 4.0 min.", "BoltzTraP2, band interpolation and Boltzmann transport (22 atoms, 5 bands, 521 irreducible k-points): 16 s on 4 vCPUs (AMD EPYC).", "Together these used 65 vCPU-minutes."]}}